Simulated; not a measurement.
{"series": "dissociative adsorption, as a guest atom changes (reaction: Ge₂H₆(g) → GeH₃* + GeH₃*; crystal: Si; face: (001)-2×1; cover of the other sites: H; at the two atoms of one dimer (bare Si and bare Si))", "what_changes": "a guest atom", "about": "These values are gathered from the members' own records, and the series may have further members that aren't given here. A pair of members is compared in the methods that have both. The methods disagree on it if two put it in opposite orders, each by more than any stated margin, and it's otherwise too close to tell if one is within that margin. Signs are counted likewise. A percentage is null where the mean size is within the margin. Agreement between methods doesn't show that they're right.", "quantities": [{"quantity": "the barrier from the lowest earlier minimum on the surface to the saddle, in eV", "methods_and_checks": [{"for": ["none", "with one As atom in the nearest like top site that isn't bonded to the site", "with one As atom just under the site", "with one Ga atom in the nearest like top site that isn't bonded to the site", "with one Ga atom just under the site", "with one Ge atom in the nearest like top site that isn't bonded to the site", "with one Ge atom just under the site", "with one P atom in the nearest like top site that isn't bonded to the site", "with one P atom just under the site", "with one Sb atom in the nearest like top site that isn't bonded to the site", "with one Sb atom just under the site", "with one Sn atom in the nearest like top site that isn't bonded to the site", "with one Sn atom just under the site"], "about": "Plane-wave PAW DFT on slabs in the DFT code, with no zero-point terms. A learned potential proposed the structures, r²SCAN+rVV10 converged them, and any other method is a single point on those. This sort of step missed our check against measurements. Against 3 measured activation energies of hydrides' and HCl's sticking on Si(001) and Ge(001), with zero-point terms added and the lowest of our mechanisms for each, r²SCAN+rVV10 was off by 0.33 eV on average (98% of their mean size), and too low in each. On the same structures the error was 0.26 eV (77%) in HSE06-D3(BJ), 0.21 eV (62%) in rev-vdW-DF2, 0.19 eV (57%) in RPBE. An apparent activation energy of sticking is only a rough measure of the saddle's energy from the gas. RPBE has no dispersion term, so can put a state that dispersion binds, as it does a large adsorbed molecule, far too high. The methods' agreement is therefore also counted without it."}, {"for": ["with one C atom in the nearest like top site that isn't bonded to the site", "with one C atom just under the site"], "about": "Plane-wave PAW DFT on slabs in the DFT code, with no zero-point terms. A learned potential proposed the structures, r²SCAN+rVV10 converged them, and any other method is a single point on those. This sort of step missed our check against measurements. Against 3 measured activation energies of hydrides' and HCl's sticking on Si(001) and Ge(001), with zero-point terms added and the lowest of our mechanisms for each, r²SCAN+rVV10 was off by 0.33 eV on average (98% of their mean size), and too low in each. On the same structures the error was 0.26 eV (77%) in HSE06-D3(BJ), 0.21 eV (62%) in rev-vdW-DF2, 0.19 eV (57%) in RPBE. An apparent activation energy of sticking is only a rough measure of the saddle's energy from the gas. RPBE has no dispersion term, so can put a state that dispersion binds, as it does a large adsorbed molecule, far too high. The methods' agreement is therefore also counted without it. A value “on a cluster” is a hybrid's on the slab, corrected to the named method on a cluster that is cut from it, and so isn't independent of that hybrid's."}], "members": [{"member": "none", "note": "No path was found."}, {"member": "with one As atom in the nearest like top site that isn't bonded to the site", "note": "No path was found."}, {"member": "with one As atom just under the site", "r²SCAN+rVV10": 0.63, "HSE06-D3(BJ)": 0.7, "rev-vdW-DF2": 0.57, "RPBE": 0.61}, {"member": "with one C atom in the nearest like top site that isn't bonded to the site", "note": "Its own record lists a doubt.", "r²SCAN+rVV10": 0.5, "HSE06-D3(BJ)": 0.57, "rev-vdW-DF2": 0.45, "RPBE": 0.48, "ωB97M-V on a cluster": 0.78}, {"member": "with one C atom just under the site", "note": "Its own record lists a doubt.", "r²SCAN+rVV10": 0.82, "HSE06-D3(BJ)": 0.67, "rev-vdW-DF2": 0.81, "RPBE": 1.22, "ωB97M-V on a cluster": 0.77}, {"member": "with one Ga atom in the nearest like top site that isn't bonded to the site", "note": "No path was found."}, {"member": "with one Ga atom just under the site", "note": "Its own record lists a doubt.", "r²SCAN+rVV10": 0.52, "HSE06-D3(BJ)": 0.55, "rev-vdW-DF2": 0.42, "RPBE": 0.54}, {"member": "with one Ge atom in the nearest like top site that isn't bonded to the site", "note": "No path was found."}, {"member": "with one Ge atom just under the site", "note": "No path was found."}, {"member": "with one P atom in the nearest like top site that isn't bonded to the site", "note": "No path was found."}, {"member": "with one P atom just under the site", "note": "Its own record lists a doubt.", "r²SCAN+rVV10": 0.63, "HSE06-D3(BJ)": 0.71, "rev-vdW-DF2": 0.57, "RPBE": 0.57}, {"member": "with one Sb atom in the nearest like top site that isn't bonded to the site", "note": "No path was found."}, {"member": "with one Sb atom just under the site", "r²SCAN+rVV10": 0.62, "HSE06-D3(BJ)": 0.7, "rev-vdW-DF2": 0.57, "RPBE": 0.6}, {"member": "with one Sn atom in the nearest like top site that isn't bonded to the site", "note": "No path was found."}, {"member": "with one Sn atom just under the site", "note": "No path was found."}], "agreement": {"margin": 0.03, "all methods but RPBE and ωB97M-V on a cluster": {"on_each_member's_sign": {"agree": 6, "disagree": 0}, "on_each_pair's_order": {"agree": 8, "disagree": 1, "too_close_to_tell": 6}}, "all methods": {"on_each_member's_sign": {"agree": 6, "disagree": 0}, "on_each_pair's_order": {"agree": 6, "disagree": 1, "too_close_to_tell": 8}}, "HSE06-D3(BJ) against r²SCAN+rVV10": {"on_each_member's_sign": {"agree": 6, "disagree": 0}, "on_each_pair's_order": {"agree": 8, "disagree": 1, "too_close_to_tell": 6}, "mean_difference": 0.03, "mean_absolute_difference_as_percent_of_the_mean_size": 12.9, "mean_absolute_difference_in_changes_between_members_as_percent_of_their_mean_size": 67.0}, "rev-vdW-DF2 against r²SCAN+rVV10": {"on_each_member's_sign": {"agree": 6, "disagree": 0}, "on_each_pair's_order": {"agree": 11, "disagree": 0, "too_close_to_tell": 4}, "mean_difference": -0.055, "mean_absolute_difference_as_percent_of_the_mean_size": 8.9, "mean_absolute_difference_in_changes_between_members_as_percent_of_their_mean_size": 25.3}, "RPBE against r²SCAN+rVV10": {"on_each_member's_sign": {"agree": 6, "disagree": 0}, "on_each_pair's_order": {"agree": 10, "disagree": 0, "too_close_to_tell": 5}, "mean_difference": 0.05, "mean_absolute_difference_as_percent_of_the_mean_size": 14.5, "mean_absolute_difference_in_changes_between_members_as_percent_of_their_mean_size": 124.7}, "ωB97M-V on a cluster against r²SCAN+rVV10": {"on_each_member's_sign": {"agree": 2, "disagree": 0}, "on_each_pair's_order": {"agree": 0, "disagree": 0, "too_close_to_tell": 1}, "mean_difference": 0.115, "mean_absolute_difference_as_percent_of_the_mean_size": 25.0, "mean_absolute_difference_in_changes_between_members_as_percent_of_their_mean_size": 103.1}}}, {"quantity": "the largest rise on the whole way from the reactants to the products, any desorption included, in eV", "methods_and_checks": [{"for": ["none", "with one As atom in the nearest like top site that isn't bonded to the site", "with one As atom just under the site", "with one Ga atom in the nearest like top site that isn't bonded to the site", "with one Ga atom just under the site", "with one Ge atom in the nearest like top site that isn't bonded to the site", "with one Ge atom just under the site", "with one P atom in the nearest like top site that isn't bonded to the site", "with one P atom just under the site", "with one Sb atom in the nearest like top site that isn't bonded to the site", "with one Sb atom just under the site", "with one Sn atom in the nearest like top site that isn't bonded to the site", "with one Sn atom just under the site"], "about": "Plane-wave PAW DFT on slabs in the DFT code, with no zero-point terms. A learned potential proposed the structures, r²SCAN+rVV10 converged them, and any other method is a single point on those. This sort of step missed our check against measurements. Against 3 measured activation energies of hydrides' and HCl's sticking on Si(001) and Ge(001), with zero-point terms added and the lowest of our mechanisms for each, r²SCAN+rVV10 was off by 0.33 eV on average (98% of their mean size), and too low in each. On the same structures the error was 0.26 eV (77%) in HSE06-D3(BJ), 0.21 eV (62%) in rev-vdW-DF2, 0.19 eV (57%) in RPBE. An apparent activation energy of sticking is only a rough measure of the saddle's energy from the gas. RPBE has no dispersion term, so can put a state that dispersion binds, as it does a large adsorbed molecule, far too high. The methods' agreement is therefore also counted without it."}, {"for": ["with one C atom in the nearest like top site that isn't bonded to the site", "with one C atom just under the site"], "about": "Plane-wave PAW DFT on slabs in the DFT code, with no zero-point terms. A learned potential proposed the structures, r²SCAN+rVV10 converged them, and any other method is a single point on those. This sort of step missed our check against measurements. Against 3 measured activation energies of hydrides' and HCl's sticking on Si(001) and Ge(001), with zero-point terms added and the lowest of our mechanisms for each, r²SCAN+rVV10 was off by 0.33 eV on average (98% of their mean size), and too low in each. On the same structures the error was 0.26 eV (77%) in HSE06-D3(BJ), 0.21 eV (62%) in rev-vdW-DF2, 0.19 eV (57%) in RPBE. An apparent activation energy of sticking is only a rough measure of the saddle's energy from the gas. RPBE has no dispersion term, so can put a state that dispersion binds, as it does a large adsorbed molecule, far too high. The methods' agreement is therefore also counted without it. A value “on a cluster” is a hybrid's on the slab, corrected to the named method on a cluster that is cut from it, and so isn't independent of that hybrid's."}], "members": [{"member": "none", "note": "No path was found."}, {"member": "with one As atom in the nearest like top site that isn't bonded to the site", "note": "No path was found."}, {"member": "with one As atom just under the site", "r²SCAN+rVV10": 0.63, "HSE06-D3(BJ)": 0.7, "rev-vdW-DF2": 0.57, "RPBE": 0.94}, {"member": "with one C atom in the nearest like top site that isn't bonded to the site", "note": "Its own record lists a doubt.", "r²SCAN+rVV10": 0.5, "HSE06-D3(BJ)": 0.57, "rev-vdW-DF2": 0.45, "RPBE": 0.54, "ωB97M-V on a cluster": 0.78}, {"member": "with one C atom just under the site", "note": "Its own record lists a doubt.", "r²SCAN+rVV10": 0.82, "HSE06-D3(BJ)": 0.67, "rev-vdW-DF2": 0.81, "RPBE": 1.27, "ωB97M-V on a cluster": 0.77}, {"member": "with one Ga atom in the nearest like top site that isn't bonded to the site", "note": "No path was found."}, {"member": "with one Ga atom just under the site", "note": "Its own record lists a doubt.", "r²SCAN+rVV10": 0.52, "HSE06-D3(BJ)": 0.55, "rev-vdW-DF2": 0.42, "RPBE": 0.69}, {"member": "with one Ge atom in the nearest like top site that isn't bonded to the site", "note": "No path was found."}, {"member": "with one Ge atom just under the site", "note": "No path was found."}, {"member": "with one P atom in the nearest like top site that isn't bonded to the site", "note": "No path was found."}, {"member": "with one P atom just under the site", "note": "Its own record lists a doubt.", "r²SCAN+rVV10": 0.63, "HSE06-D3(BJ)": 0.71, "rev-vdW-DF2": 0.57, "RPBE": 0.92}, {"member": "with one Sb atom in the nearest like top site that isn't bonded to the site", "note": "No path was found."}, {"member": "with one Sb atom just under the site", "r²SCAN+rVV10": 0.62, "HSE06-D3(BJ)": 0.7, "rev-vdW-DF2": 0.57, "RPBE": 0.96}, {"member": "with one Sn atom in the nearest like top site that isn't bonded to the site", "note": "No path was found."}, {"member": "with one Sn atom just under the site", "note": "No path was found."}], "agreement": {"margin": 0.03, "all methods but RPBE and ωB97M-V on a cluster": {"on_each_member's_sign": {"agree": 6, "disagree": 0}, "on_each_pair's_order": {"agree": 8, "disagree": 1, "too_close_to_tell": 6}}, "all methods": {"on_each_member's_sign": {"agree": 6, "disagree": 0}, "on_each_pair's_order": {"agree": 7, "disagree": 1, "too_close_to_tell": 7}}, "HSE06-D3(BJ) against r²SCAN+rVV10": {"on_each_member's_sign": {"agree": 6, "disagree": 0}, "on_each_pair's_order": {"agree": 8, "disagree": 1, "too_close_to_tell": 6}, "mean_difference": 0.03, "mean_absolute_difference_as_percent_of_the_mean_size": 12.9, "mean_absolute_difference_in_changes_between_members_as_percent_of_their_mean_size": 67.0}, "rev-vdW-DF2 against r²SCAN+rVV10": {"on_each_member's_sign": {"agree": 6, "disagree": 0}, "on_each_pair's_order": {"agree": 11, "disagree": 0, "too_close_to_tell": 4}, "mean_difference": -0.055, "mean_absolute_difference_as_percent_of_the_mean_size": 8.9, "mean_absolute_difference_in_changes_between_members_as_percent_of_their_mean_size": 25.3}, "RPBE against r²SCAN+rVV10": {"on_each_member's_sign": {"agree": 6, "disagree": 0}, "on_each_pair's_order": {"agree": 11, "disagree": 0, "too_close_to_tell": 4}, "mean_difference": 0.267, "mean_absolute_difference_as_percent_of_the_mean_size": 43.0, "mean_absolute_difference_in_changes_between_members_as_percent_of_their_mean_size": 133.0}, "ωB97M-V on a cluster against r²SCAN+rVV10": {"on_each_member's_sign": {"agree": 2, "disagree": 0}, "on_each_pair's_order": {"agree": 0, "disagree": 0, "too_close_to_tell": 1}, "mean_difference": 0.115, "mean_absolute_difference_as_percent_of_the_mean_size": 25.0, "mean_absolute_difference_in_changes_between_members_as_percent_of_their_mean_size": 103.1}}}, {"quantity": "the saddle's energy from the gas, in eV", "methods_and_checks": [{"for": ["none", "with one As atom in the nearest like top site that isn't bonded to the site", "with one As atom just under the site", "with one Ga atom in the nearest like top site that isn't bonded to the site", "with one Ga atom just under the site", "with one Ge atom in the nearest like top site that isn't bonded to the site", "with one Ge atom just under the site", "with one P atom in the nearest like top site that isn't bonded to the site", "with one P atom just under the site", "with one Sb atom in the nearest like top site that isn't bonded to the site", "with one Sb atom just under the site", "with one Sn atom in the nearest like top site that isn't bonded to the site", "with one Sn atom just under the site"], "about": "Plane-wave PAW DFT on slabs in the DFT code, with no zero-point terms. A learned potential proposed the structures, r²SCAN+rVV10 converged them, and any other method is a single point on those. This sort of step missed our check against measurements. Against 3 measured activation energies of hydrides' and HCl's sticking on Si(001) and Ge(001), with zero-point terms added and the lowest of our mechanisms for each, r²SCAN+rVV10 was off by 0.33 eV on average (98% of their mean size), and too low in each. On the same structures the error was 0.26 eV (77%) in HSE06-D3(BJ), 0.21 eV (62%) in rev-vdW-DF2, 0.19 eV (57%) in RPBE. An apparent activation energy of sticking is only a rough measure of the saddle's energy from the gas. RPBE has no dispersion term, so can put a state that dispersion binds, as it does a large adsorbed molecule, far too high. The methods' agreement is therefore also counted without it."}, {"for": ["with one C atom in the nearest like top site that isn't bonded to the site", "with one C atom just under the site"], "about": "Plane-wave PAW DFT on slabs in the DFT code, with no zero-point terms. A learned potential proposed the structures, r²SCAN+rVV10 converged them, and any other method is a single point on those. This sort of step missed our check against measurements. Against 3 measured activation energies of hydrides' and HCl's sticking on Si(001) and Ge(001), with zero-point terms added and the lowest of our mechanisms for each, r²SCAN+rVV10 was off by 0.33 eV on average (98% of their mean size), and too low in each. On the same structures the error was 0.26 eV (77%) in HSE06-D3(BJ), 0.21 eV (62%) in rev-vdW-DF2, 0.19 eV (57%) in RPBE. An apparent activation energy of sticking is only a rough measure of the saddle's energy from the gas. RPBE has no dispersion term, so can put a state that dispersion binds, as it does a large adsorbed molecule, far too high. The methods' agreement is therefore also counted without it. A value “on a cluster” is a hybrid's on the slab, corrected to the named method on a cluster that is cut from it, and so isn't independent of that hybrid's."}], "members": [{"member": "none", "note": "No path was found."}, {"member": "with one As atom in the nearest like top site that isn't bonded to the site", "note": "No path was found."}, {"member": "with one As atom just under the site", "r²SCAN+rVV10": 0.21, "HSE06-D3(BJ)": 0.06, "rev-vdW-DF2": 0.15, "RPBE": 0.94}, {"member": "with one C atom in the nearest like top site that isn't bonded to the site", "note": "Its own record lists a doubt.", "r²SCAN+rVV10": 0.04, "HSE06-D3(BJ)": -0.06, "rev-vdW-DF2": 0.0, "RPBE": 0.54, "ωB97M-V on a cluster": 0.21}, {"member": "with one C atom just under the site", "note": "Its own record lists a doubt.", "r²SCAN+rVV10": 0.28, "HSE06-D3(BJ)": -0.06, "rev-vdW-DF2": 0.27, "RPBE": 1.27, "ωB97M-V on a cluster": 0.13}, {"member": "with one Ga atom in the nearest like top site that isn't bonded to the site", "note": "No path was found."}, {"member": "with one Ga atom just under the site", "note": "Its own record lists a doubt.", "r²SCAN+rVV10": 0.06, "HSE06-D3(BJ)": -0.06, "rev-vdW-DF2": 0.01, "RPBE": 0.69}, {"member": "with one Ge atom in the nearest like top site that isn't bonded to the site", "note": "No path was found."}, {"member": "with one Ge atom just under the site", "note": "No path was found."}, {"member": "with one P atom in the nearest like top site that isn't bonded to the site", "note": "No path was found."}, {"member": "with one P atom just under the site", "note": "Its own record lists a doubt.", "r²SCAN+rVV10": 0.21, "HSE06-D3(BJ)": 0.06, "rev-vdW-DF2": 0.14, "RPBE": 0.92}, {"member": "with one Sb atom in the nearest like top site that isn't bonded to the site", "note": "No path was found."}, {"member": "with one Sb atom just under the site", "r²SCAN+rVV10": 0.21, "HSE06-D3(BJ)": 0.06, "rev-vdW-DF2": 0.15, "RPBE": 0.96}, {"member": "with one Sn atom in the nearest like top site that isn't bonded to the site", "note": "No path was found."}, {"member": "with one Sn atom just under the site", "note": "No path was found."}], "agreement": {"margin": 0.03, "all methods but RPBE and ωB97M-V on a cluster": {"on_each_member's_sign": {"agree": 3, "disagree": 3}, "on_each_pair's_order": {"agree": 6, "disagree": 3, "too_close_to_tell": 6}}, "all methods": {"on_each_member's_sign": {"agree": 3, "disagree": 3}, "on_each_pair's_order": {"agree": 6, "disagree": 4, "too_close_to_tell": 5}}, "HSE06-D3(BJ) against r²SCAN+rVV10": {"on_each_member's_sign": {"agree": 3, "disagree": 3}, "on_each_pair's_order": {"agree": 6, "disagree": 3, "too_close_to_tell": 6}, "mean_difference": -0.168, "mean_absolute_difference_as_percent_of_the_mean_size": 100.0, "mean_absolute_difference_in_changes_between_members_as_percent_of_their_mean_size": 78.2}, "rev-vdW-DF2 against r²SCAN+rVV10": {"on_each_member's_sign": {"agree": 4, "disagree": 0, "too_close_to_tell": 2}, "on_each_pair's_order": {"agree": 11, "disagree": 0, "too_close_to_tell": 4}, "mean_difference": -0.0483, "mean_absolute_difference_as_percent_of_the_mean_size": 28.7, "mean_absolute_difference_in_changes_between_members_as_percent_of_their_mean_size": 22.4}, "RPBE against r²SCAN+rVV10": {"on_each_member's_sign": {"agree": 6, "disagree": 0}, "on_each_pair's_order": {"agree": 11, "disagree": 0, "too_close_to_tell": 4}, "mean_difference": 0.718, "mean_absolute_difference_as_percent_of_the_mean_size": 426.7, "mean_absolute_difference_in_changes_between_members_as_percent_of_their_mean_size": 171.5}, "ωB97M-V on a cluster against r²SCAN+rVV10": {"on_each_member's_sign": {"agree": 2, "disagree": 0}, "on_each_pair's_order": {"agree": 0, "disagree": 1}, "mean_difference": 0.01, "mean_absolute_difference_as_percent_of_the_mean_size": 100.0, "mean_absolute_difference_in_changes_between_members_as_percent_of_their_mean_size": 133.3}}}, {"quantity": "the adsorption energy, in eV", "methods_and_checks": [{"for": ["none", "with one As atom in the nearest like top site that isn't bonded to the site", "with one As atom just under the site", "with one Ga atom in the nearest like top site that isn't bonded to the site", "with one Ga atom just under the site", "with one Ge atom in the nearest like top site that isn't bonded to the site", "with one Ge atom just under the site", "with one P atom in the nearest like top site that isn't bonded to the site", "with one P atom just under the site", "with one Sb atom in the nearest like top site that isn't bonded to the site", "with one Sb atom just under the site", "with one Sn atom in the nearest like top site that isn't bonded to the site", "with one Sn atom just under the site"], "about": "Plane-wave PAW DFT on slabs in the DFT code, with no zero-point terms. A learned potential proposed the structures, r²SCAN+rVV10 converged them, and any other method is a single point on those. This sort of step missed our check against measurements. Against 3 measured activation energies of hydrides' and HCl's sticking on Si(001) and Ge(001), with zero-point terms added and the lowest of our mechanisms for each, r²SCAN+rVV10 was off by 0.33 eV on average (98% of their mean size), and too low in each. On the same structures the error was 0.26 eV (77%) in HSE06-D3(BJ), 0.21 eV (62%) in rev-vdW-DF2, 0.19 eV (57%) in RPBE. An apparent activation energy of sticking is only a rough measure of the saddle's energy from the gas. RPBE has no dispersion term, so can put a state that dispersion binds, as it does a large adsorbed molecule, far too high. The methods' agreement is therefore also counted without it."}, {"for": ["with one C atom in the nearest like top site that isn't bonded to the site", "with one C atom just under the site"], "about": "Plane-wave PAW DFT on slabs in the DFT code, with no zero-point terms. A learned potential proposed the structures, r²SCAN+rVV10 converged them, and any other method is a single point on those. This sort of step missed our check against measurements. Against 3 measured activation energies of hydrides' and HCl's sticking on Si(001) and Ge(001), with zero-point terms added and the lowest of our mechanisms for each, r²SCAN+rVV10 was off by 0.33 eV on average (98% of their mean size), and too low in each. On the same structures the error was 0.26 eV (77%) in HSE06-D3(BJ), 0.21 eV (62%) in rev-vdW-DF2, 0.19 eV (57%) in RPBE. An apparent activation energy of sticking is only a rough measure of the saddle's energy from the gas. RPBE has no dispersion term, so can put a state that dispersion binds, as it does a large adsorbed molecule, far too high. The methods' agreement is therefore also counted without it. A value “on a cluster” is a hybrid's on the slab, corrected to the named method on a cluster that is cut from it, and so isn't independent of that hybrid's."}], "members": [{"member": "none", "r²SCAN+rVV10": -0.52, "HSE06-D3(BJ)": -0.72, "rev-vdW-DF2": -0.52, "RPBE": 0.23}, {"member": "with one As atom in the nearest like top site that isn't bonded to the site", "r²SCAN+rVV10": -0.55, "HSE06-D3(BJ)": -0.74, "rev-vdW-DF2": -0.54, "RPBE": 0.21}, {"member": "with one As atom just under the site", "r²SCAN+rVV10": -0.42, "HSE06-D3(BJ)": -0.64, "rev-vdW-DF2": -0.42, "RPBE": 0.34}, {"member": "with one C atom in the nearest like top site that isn't bonded to the site", "note": "Its own record lists a doubt.", "r²SCAN+rVV10": -0.47, "HSE06-D3(BJ)": -0.63, "rev-vdW-DF2": -0.45, "RPBE": 0.06, "ωB97M-V on a cluster": -0.56}, {"member": "with one C atom just under the site", "note": "Its own record lists a doubt.", "r²SCAN+rVV10": -0.54, "HSE06-D3(BJ)": -0.74, "rev-vdW-DF2": -0.54, "RPBE": 0.05, "ωB97M-V on a cluster": -0.63}, {"member": "with one Ga atom in the nearest like top site that isn't bonded to the site", "r²SCAN+rVV10": -0.58, "HSE06-D3(BJ)": -0.79, "rev-vdW-DF2": -0.55, "RPBE": 0.14}, {"member": "with one Ga atom just under the site", "note": "Its own record lists a doubt.", "r²SCAN+rVV10": -0.46, "HSE06-D3(BJ)": -0.6, "rev-vdW-DF2": -0.41, "RPBE": 0.15}, {"member": "with one Ge atom in the nearest like top site that isn't bonded to the site", "r²SCAN+rVV10": -0.53, "HSE06-D3(BJ)": -0.72, "rev-vdW-DF2": -0.52, "RPBE": 0.23}, {"member": "with one Ge atom just under the site", "r²SCAN+rVV10": -0.51, "HSE06-D3(BJ)": -0.69, "rev-vdW-DF2": -0.5, "RPBE": 0.21, "ωB97M-V": -0.61}, {"member": "with one P atom in the nearest like top site that isn't bonded to the site", "r²SCAN+rVV10": -0.55, "HSE06-D3(BJ)": -0.74, "rev-vdW-DF2": -0.55, "RPBE": 0.18}, {"member": "with one P atom just under the site", "note": "Its own record lists a doubt.", "r²SCAN+rVV10": -0.42, "HSE06-D3(BJ)": -0.65, "rev-vdW-DF2": -0.43, "RPBE": 0.36}, {"member": "with one Sb atom in the nearest like top site that isn't bonded to the site", "r²SCAN+rVV10": -0.55, "HSE06-D3(BJ)": -0.74, "rev-vdW-DF2": -0.54, "RPBE": 0.14}, {"member": "with one Sb atom just under the site", "r²SCAN+rVV10": -0.41, "HSE06-D3(BJ)": -0.64, "rev-vdW-DF2": -0.42, "RPBE": 0.36}, {"member": "with one Sn atom in the nearest like top site that isn't bonded to the site", "r²SCAN+rVV10": -0.51, "HSE06-D3(BJ)": -0.72, "rev-vdW-DF2": -0.51, "RPBE": 0.25}, {"member": "with one Sn atom just under the site", "r²SCAN+rVV10": -0.53, "HSE06-D3(BJ)": -0.73, "rev-vdW-DF2": -0.52, "RPBE": 0.2}], "agreement": {"margin": 0.03, "all methods but RPBE and ωB97M-V on a cluster": {"on_each_member's_sign": {"agree": 15, "disagree": 0}, "on_each_pair's_order": {"agree": 55, "disagree": 3, "too_close_to_tell": 47}}, "all methods": {"on_each_member's_sign": {"agree": 0, "disagree": 15}, "on_each_pair's_order": {"agree": 34, "disagree": 19, "too_close_to_tell": 52}}, "HSE06-D3(BJ) against r²SCAN+rVV10": {"on_each_member's_sign": {"agree": 15, "disagree": 0}, "on_each_pair's_order": {"agree": 59, "disagree": 3, "too_close_to_tell": 43}, "mean_difference": -0.196, "mean_absolute_difference_as_percent_of_the_mean_size": 38.9, "mean_absolute_difference_in_changes_between_members_as_percent_of_their_mean_size": 43.7}, "rev-vdW-DF2 against r²SCAN+rVV10": {"on_each_member's_sign": {"agree": 15, "disagree": 0}, "on_each_pair's_order": {"agree": 56, "disagree": 0, "too_close_to_tell": 49}, "mean_difference": 0.00867, "mean_absolute_difference_as_percent_of_the_mean_size": 2.3, "mean_absolute_difference_in_changes_between_members_as_percent_of_their_mean_size": 26.5}, "RPBE against r²SCAN+rVV10": {"on_each_member's_sign": {"agree": 0, "disagree": 15}, "on_each_pair's_order": {"agree": 46, "disagree": 16, "too_close_to_tell": 43}, "mean_difference": 0.711, "mean_absolute_difference_as_percent_of_the_mean_size": 141.2, "mean_absolute_difference_in_changes_between_members_as_percent_of_their_mean_size": 125.5}, "ωB97M-V on a cluster against r²SCAN+rVV10": {"on_each_member's_sign": {"agree": 2, "disagree": 0}, "on_each_pair's_order": {"agree": 1, "disagree": 0}, "mean_difference": -0.09, "mean_absolute_difference_as_percent_of_the_mean_size": 17.8, "mean_absolute_difference_in_changes_between_members_as_percent_of_their_mean_size": 0.0}}}, {"quantity": "the reaction energy, in eV", "methods_and_checks": [{"for": ["none", "with one As atom in the nearest like top site that isn't bonded to the site", "with one As atom just under the site", "with one Ga atom in the nearest like top site that isn't bonded to the site", "with one Ga atom just under the site", "with one Ge atom in the nearest like top site that isn't bonded to the site", "with one Ge atom just under the site", "with one P atom in the nearest like top site that isn't bonded to the site", "with one P atom just under the site", "with one Sb atom in the nearest like top site that isn't bonded to the site", "with one Sb atom just under the site", "with one Sn atom in the nearest like top site that isn't bonded to the site", "with one Sn atom just under the site"], "about": "Plane-wave PAW DFT on slabs in the DFT code, with no zero-point terms. A learned potential proposed the structures, r²SCAN+rVV10 converged them, and any other method is a single point on those. This sort of step missed our check against measurements. Against 3 measured activation energies of hydrides' and HCl's sticking on Si(001) and Ge(001), with zero-point terms added and the lowest of our mechanisms for each, r²SCAN+rVV10 was off by 0.33 eV on average (98% of their mean size), and too low in each. On the same structures the error was 0.26 eV (77%) in HSE06-D3(BJ), 0.21 eV (62%) in rev-vdW-DF2, 0.19 eV (57%) in RPBE. An apparent activation energy of sticking is only a rough measure of the saddle's energy from the gas. RPBE has no dispersion term, so can put a state that dispersion binds, as it does a large adsorbed molecule, far too high. The methods' agreement is therefore also counted without it."}, {"for": ["with one C atom in the nearest like top site that isn't bonded to the site", "with one C atom just under the site"], "about": "Plane-wave PAW DFT on slabs in the DFT code, with no zero-point terms. A learned potential proposed the structures, r²SCAN+rVV10 converged them, and any other method is a single point on those. This sort of step missed our check against measurements. Against 3 measured activation energies of hydrides' and HCl's sticking on Si(001) and Ge(001), with zero-point terms added and the lowest of our mechanisms for each, r²SCAN+rVV10 was off by 0.33 eV on average (98% of their mean size), and too low in each. On the same structures the error was 0.26 eV (77%) in HSE06-D3(BJ), 0.21 eV (62%) in rev-vdW-DF2, 0.19 eV (57%) in RPBE. An apparent activation energy of sticking is only a rough measure of the saddle's energy from the gas. RPBE has no dispersion term, so can put a state that dispersion binds, as it does a large adsorbed molecule, far too high. The methods' agreement is therefore also counted without it. A value “on a cluster” is a hybrid's on the slab, corrected to the named method on a cluster that is cut from it, and so isn't independent of that hybrid's."}], "members": [{"member": "none", "r²SCAN+rVV10": -2.68, "HSE06-D3(BJ)": -2.89, "rev-vdW-DF2": -2.49, "RPBE": -1.87}, {"member": "with one As atom in the nearest like top site that isn't bonded to the site", "r²SCAN+rVV10": -2.69, "HSE06-D3(BJ)": -2.9, "rev-vdW-DF2": -2.49, "RPBE": -1.88}, {"member": "with one As atom just under the site", "r²SCAN+rVV10": -1.76, "HSE06-D3(BJ)": -1.89, "rev-vdW-DF2": -1.68, "RPBE": -1.03}, {"member": "with one C atom in the nearest like top site that isn't bonded to the site", "note": "Its own record lists a doubt.", "r²SCAN+rVV10": -2.66, "HSE06-D3(BJ)": -2.86, "rev-vdW-DF2": -2.46, "RPBE": -1.88}, {"member": "with one C atom just under the site", "note": "Its own record lists a doubt.", "r²SCAN+rVV10": -2.68, "HSE06-D3(BJ)": -2.93, "rev-vdW-DF2": -2.48, "RPBE": -1.75, "ωB97M-V on a cluster": -2.82}, {"member": "with one Ga atom in the nearest like top site that isn't bonded to the site", "r²SCAN+rVV10": -2.63, "HSE06-D3(BJ)": -2.85, "rev-vdW-DF2": -2.43, "RPBE": -1.82}, {"member": "with one Ga atom just under the site", "note": "Its own record lists a doubt.", "r²SCAN+rVV10": -1.92, "HSE06-D3(BJ)": -2.03, "rev-vdW-DF2": -1.88, "RPBE": -1.27}, {"member": "with one Ge atom in the nearest like top site that isn't bonded to the site", "r²SCAN+rVV10": -2.68, "HSE06-D3(BJ)": -2.89, "rev-vdW-DF2": -2.48, "RPBE": -1.86}, {"member": "with one Ge atom just under the site", "r²SCAN+rVV10": -2.67, "HSE06-D3(BJ)": -2.87, "rev-vdW-DF2": -2.46, "RPBE": -1.85, "ωB97M-V": -2.8}, {"member": "with one P atom in the nearest like top site that isn't bonded to the site", "r²SCAN+rVV10": -2.7, "HSE06-D3(BJ)": -2.9, "rev-vdW-DF2": -2.5, "RPBE": -1.89}, {"member": "with one P atom just under the site", "note": "Its own record lists a doubt. The program warned of one of its states in HSE06-D3(BJ).", "r²SCAN+rVV10": -1.7, "HSE06-D3(BJ)": -1.9, "rev-vdW-DF2": -1.6, "RPBE": -0.89}, {"member": "with one Sb atom in the nearest like top site that isn't bonded to the site", "r²SCAN+rVV10": -2.7, "HSE06-D3(BJ)": -2.91, "rev-vdW-DF2": -2.49, "RPBE": -1.86}, {"member": "with one Sb atom just under the site", "r²SCAN+rVV10": -1.7, "HSE06-D3(BJ)": -1.8, "rev-vdW-DF2": -1.63, "RPBE": -0.98}, {"member": "with one Sn atom in the nearest like top site that isn't bonded to the site", "r²SCAN+rVV10": -2.67, "HSE06-D3(BJ)": -2.89, "rev-vdW-DF2": -2.47, "RPBE": -1.82}, {"member": "with one Sn atom just under the site", "r²SCAN+rVV10": -2.62, "HSE06-D3(BJ)": -2.82, "rev-vdW-DF2": -2.4, "RPBE": -1.79}], "agreement": {"margin": 0.03, "all methods but RPBE and ωB97M-V on a cluster": {"on_each_member's_sign": {"agree": 15, "disagree": 0}, "on_each_pair's_order": {"agree": 65, "disagree": 0, "too_close_to_tell": 40}}, "all methods": {"on_each_member's_sign": {"agree": 15, "disagree": 0}, "on_each_pair's_order": {"agree": 60, "disagree": 8, "too_close_to_tell": 37}}, "HSE06-D3(BJ) against r²SCAN+rVV10": {"on_each_member's_sign": {"agree": 15, "disagree": 0}, "on_each_pair's_order": {"agree": 66, "disagree": 0, "too_close_to_tell": 39}, "mean_difference": -0.191, "mean_absolute_difference_as_percent_of_the_mean_size": 7.9, "mean_absolute_difference_in_changes_between_members_as_percent_of_their_mean_size": 10.8}, "rev-vdW-DF2 against r²SCAN+rVV10": {"on_each_member's_sign": {"agree": 15, "disagree": 0}, "on_each_pair's_order": {"agree": 66, "disagree": 0, "too_close_to_tell": 39}, "mean_difference": 0.168, "mean_absolute_difference_as_percent_of_the_mean_size": 6.9, "mean_absolute_difference_in_changes_between_members_as_percent_of_their_mean_size": 15.2}, "RPBE against r²SCAN+rVV10": {"on_each_member's_sign": {"agree": 15, "disagree": 0}, "on_each_pair's_order": {"agree": 61, "disagree": 2, "too_close_to_tell": 42}, "mean_difference": 0.801, "mean_absolute_difference_as_percent_of_the_mean_size": 33.0, "mean_absolute_difference_in_changes_between_members_as_percent_of_their_mean_size": 16.9}}}]}